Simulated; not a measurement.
{"formula": "BiGaV2S6", "space_group": "P2_1/m", "property": "refractive index and optical absorption", "method": {"name": "r²SCAN+rVV10 by independent particles, moved to HSE06's gap, without excitons, local fields, phonons or spin–orbit coupling", "program": "dft", "known_error": "We have no test on magnets, and in our tests on 54 other crystals with direct gaps over 1.2 eV, it missed the refractive index measured below the gap by 3% on average."}, "notes": ["HSE06 can open a false gap in a magnetic chalcogenide, pnictide or intermetallic compound of V, Cr, Fe, Co or Ni that is really a metal, or make a real gap far too wide: in one of our tests three times the measured one.", "The onsets share the error of HSE06's gap. In our tests on 44 magnetic insulators of 3d metals, HSE06 missed the measured gap, mostly an edge of absorption, by 0.7 eV on average, and was usually too wide.", "The remaining notes are on the crystal's structure and ground state.", "Without spin–orbit coupling, the gap in r²SCAN+rVV10 of a compound of Pb, Bi or Po can be far wider than the real one, as it is in PbTe and Bi₂Te₃.", "r²SCAN+rVV10 can choose the wrong magnetic order, or give one to a crystal that really has none."], "caution": "Some of these results are doubtful; see the notes after them.", "values": {"refractive_index_at_long_wavelengths": 2.94, "electronic_permittivity": 8.65, "refractive_index_at_589_nm": 3.33, "refractive_index_at_589_nm_by_polarisation": {"along a": 2.75, "perpendicular to the ab plane": 3.35, "along b": 3.88}, "birefringence_at_long_wavelengths": 0.214, "birefringence_at_589_nm": 1.134, "abbe_number": null, "onset_of_direct_absorption_at_1_per_μm_eV": 1.67, "onset_above_band_gap_eV": 0.0, "onset_of_direct_absorption_at_10_per_μm_eV": 1.82, "direct_absorption_at_589_nm_per_μm": 10, "efficiency_of_an_ideal_solar_cell_0.5_μm_thick_by_direct_absorption_percent": 29.3}, "structure": {"cell": {"a": 10.859, "b": 3.637, "c": 11.417, "beta": 114.87}, "sites": [["Bi", "2e", 0.0773, 0.25, 0.3565], ["Ga", "2e", 0.658, 0.25, 0.895], ["V", "2e", 0.2509, 0.25, 0.7668], ["V", "2e", 0.4633, 0.25, 0.3785], ["S", "2e", 0.0495, 0.25, 0.8152], ["S", "2e", 0.25, 0.25, 0.1589], ["S", "2e", 0.4513, 0.25, 0.7155], ["S", "2e", 0.6539, 0.25, 0.5696], ["S", "2e", 0.6451, 0.25, 0.0859], ["S", "2e", 0.8537, 0.25, 0.3943]], "relaxed_in": "r²SCAN+rVV10", "starting_structure": "a calculated one from the Open Quantum Materials Database"}, "ground_state": {"method": "r²SCAN+rVV10", "program": "dft", "energy_above_hull_meV_per_atom": 38, "magnetic_order": "antiferromagnetic"}, "notes_on_the_results": {"notes": ["Every transition is moved up by 1.22 eV, which makes the least direct gap 1.67 eV, as in HSE06. That is also its band gap. The spectrum's run in the DFT code moved the transitions up by 0.61 eV, and our own script moved them from there to HSE06's direct gap, keeping their dipoles and finding the change in ε₁ by the Kramers–Kronig relation.", "The transition across r²SCAN+rVV10's least direct gap is forbidden or nearly so: its Kane energy 2|p|²/m is under 0.01 eV. The first transition at that point whose mean Kane energy is 1 eV or more lies 2.37 eV higher.", "Some polarisation reaches 1 per μm at 1.67 eV, and at 1.87 eV all of them do, a spread of 0.20 eV. The first polarisation lies at 10° from a and the last nearly perpendicular to the ab plane, 89° apart.", "Up to 9 eV, the mean ε₂, smoothed by 0.1 eV, has peaks of 4.7 at 2.5 eV and 12 at 5.5 eV.", "Light of 589 nm lies above the direct gap, so the index there is the real part of a complex one, which we haven't tested and which can change fast with the wavelength. The mean index doesn't rise from 656 nm to 486, where it is 3.07 and 3.03, so it has no Abbe number.", "The mean indices, the absorption, its onsets and the efficiency are from n and k averaged over the three principal polarisations, whose permittivities are the eigenvalues of the complex tensor. The electronic permittivity is the mean of those eigenvalues in the static limit, and so needn't be the mean index squared. At 589 nm the three polarisations have indices of 2.75, 3.35 and 3.88, and coefficients 4πk/λ of 8.3, 2.9 and 20 per μm. The onsets that are given for single polarisations are for linear ones, which needn't be these. Where the polarisations differ much, a real film or powder can be far from their mean, depending on its grains' size and orientation.", "Sunlight (AM1.5G) offers 23.3 mA/cm² above the band gap of 1.67 eV, of which a film 500 nm thick on a mirror, with no reflection at its front, absorbs 23.2. With only the radiative loss of a perfect absorber with that gap, a film's efficiency would be 29.3%. That is as uncertain as the absorption near the edge.", "The shift exceeds the gap that it corrects, so the strength of the absorption near the edge is uncertain. Where that absorption is strong, the index is uncertain too, even at long wavelengths. In a magnet one shift for all transitions is crude, and those within an ion's own shell, which colour many such crystals, are missing. If p, d or f levels of Bi form a band edge, spin–orbit coupling mixes them, which can brighten a weak or forbidden transition, though not one that parity forbids, and can shrink the spread between polarisations.", "The remaining notes are on the crystal's structure and ground state.", "The ground state's band edges weren't searched for again with spin–orbit coupling, so its gap with that may be too wide."]}, "run_times": {"this_property": ["HSE06 single point with band energies (40 atoms, 10 k-points, bands at 6 k-points, spin-polarised): 1.7 min on 32 vCPUs (AMD EPYC).", "PBEsol+U single point (40 atoms, 6 k-points, spin-polarised): 41 s on 4 vCPUs (Intel Xeon).", "PBEsol+U single point, 5 runs (40 atoms, 6 k-points, spin-polarised): 28 to 45 s each on 16 vCPUs (Intel Xeon), summing to 3.3 min.", "PBEsol+U search for the lowest filling of the orbitals (40 atoms, 6 k-points, spin-polarised, light settings): 10 min on 16 vCPUs (Intel Xeon).", "HSE06 single point with band energies (40 atoms, 10 k-points, bands at 6 k-points, spin-polarised): 18 min on 32 vCPUs (Intel Xeon).", "r²SCAN+rVV10 single point with independent-particle optics (40 atoms, 60 k-points, 30-point k-mesh for the optics, 376 bands, k·p interpolation between the k-points, spin-polarised): 2.6 min on 16 vCPUs (AMD EPYC).", "r²SCAN+rVV10 single point with independent-particle optics (40 atoms, 60 k-points, 1 k-point for the optics, 88 empty bands, spin-polarised): 1.9 min on 16 vCPUs (AMD EPYC).", "Together these used 15 vCPU-hours.", "Of these, the runs added for an absorption spectrum (methods run: r²SCAN+rVV10) used 73 vCPU-minutes.", "A calculation may also rest on runs that weren't added for it."]}}